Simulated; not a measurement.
{"step": "CH3C(C)C(C)CH2* + O* → CH2C(C)C(C)CH2* + OH*", "face": "Ru(10-15)", "about": "Part of a network of reactions for the thermal atomic layer deposition of Ru on itself. The slab was cut from the crystal at rev-vdW-DF2's lattice (a = 2.711, c = 4.276 Å), and is 7.2 Å thick, with its lowest 50% of atoms held. It has narrow (0001) terraces, between steps of both close-packed sorts. In rev-vdW-DF2's tests of this slab with Cl, CO and an adatom, a finer k-mesh than the energies' moved an energy of adsorption by up to 0.01 eV (0.6%), a wider cell (where the site was the same) by 0.01 eV (0.6%), and more held layers by 0.13 eV (7.0%), where the percentages are of those energies' mean size.", "method": "Plane-wave PAW DFT in our DFT code. rev-vdW-DF2 made the structures and vibrations, from starts that learned potentials proposed, and r²SCAN+rVV10, optB88-vdW and RPBE are single points on those structures. optB88-vdW is close kin to rev-vdW-DF2, so their agreement shows little, and RPBE has no dispersion, so it binds large fragments too weakly. A star marks what is adsorbed. Each fragment is alone in its cell on a clean face, where a film that grows is crowded and rough. Energies are electronic, with no zero-point energy unless they say so. The slab is Ru80, with its lowest 40 atoms held, in a cell of 1.35 nm² by 25 Å, with a dipole correction. Its k-mesh is 2×2 shifted for structures and 3×3 for energies, which are extrapolated from a Gaussian smearing of 0.2 eV. Each energy had a search for lower electronic states. rev-vdW-DF2's also tested for a magnet, and the other methods have spin only where it found one. Wavenumbers are with the slab held still, so by the reduced mass the stretch of a bond to one of its atoms is too low, by up to about half where that atom is much the lighter. Reactants and products are each at their lowest found, and apart, from runs that aren't among those timed here. Atoms count as bonded within 1.22 times the sum of their covalent radii plus 0.1 Å, and hollows of different stacking aren't told apart.", "search": "The learned potential PET-MAD began 18 scans and 40 guesses with the bonds half made, and refined the lowest, which it also tried at 24 other places. Another learned potential climbed from 32 copies of the lowest tops. DFT tried 1 of the lowest paths, and a lower one may exist. Moves between sites and conformers are taken to be faster than the step. One calculator jumped between all these structures, which is the likely cause of any warning on its trajectory's energy.", "known_errors": ["Against 15 barriers of small molecules on Ru, Rh, Ir and NiAl, derived from measurements (three are those of functionals that match molecular beams, one of them RPBE), the mean absolute error was 0.41 eV (46% of the mean size) in rev-vdW-DF2, 0.50 (55%) in r²SCAN+rVV10, 0.35 (39%) in optB88-vdW and 0.16 (18%) in RPBE. On average rev-vdW-DF2 put the 7 from the gas 0.56 eV (77%) too low, the 5 splittings on the surface 0.29 eV (31%) too low and the 3 recombinations 0.28 eV (22%) too high. In rev-vdW-DF2, 29 differences between them of over 0.2 eV (0.87 on average) were 58% off, and 86% had the right sign. So rev-vdW-DF2 missed our pass mark (0.2 eV and 25%, with differences under 50% off and 85% right in sign). RPBE met it. Trends between faces are barely tested. No measured case had a halogen, a precursor or a large ligand, or was on Mo or a silicide.", "A random 162 steps were searched again on PET-MAD alone, about three times as hard and from another seed. In rev-vdW-DF2 its top was over 0.1 eV lower (about 14% of a typical barrier) in 24, and that much higher in 11. Only 10 of the lower ones were converged saddles that lead to the products, and those were at most 0.5 eV lower.", "As a test of the program alone, VASP made r²SCAN+rVV10 single points on the same structures for 1099 steps of smaller fragments without spin. Its barriers differed from our DFT code's by a mean 0.004 eV (0.6% of their mean size), and by at most 0.03."], "outcome": "The top is a saddle that was converged on DFT's forces, with a negative curvature along its mode. DFT relaxations from its two sides gave the structures before and after it. Those could stop at 0.05 eV/Å, so either may be a shelf and no true minimum.", "top_above_the_reactants_eV": {"rev-vdW-DF2": 1.4, "r²SCAN+rVV10": 1.43, "optB88-vdW": 1.56, "RPBE": 1.81, "range": "0.41 eV, 26% of their mean size (0.16 eV without RPBE)"}, "reaction_energy_eV": {"rev-vdW-DF2": 0.24, "r²SCAN+rVV10": 0.2, "optB88-vdW": 0.28, "RPBE": 0.44, "range": "0.24 eV, 83% of their mean size (0.08 eV without RPBE)", "signs": "agree"}, "rates": {"about": "By transition-state theory, at kT/h over the highest in free energy of the top and the two sides, with no tunnelling, diffusion or count of equivalent paths. Where two fragments meet, a constant is per site, and is to be multiplied by both coverages. The adsorbate's atoms vibrate harmonically on a rigid slab, with imaginary modes and those under 50 cm⁻¹ raised to that, which understates the entropy of what is loosely bound.", "°C": [200, 300, 400], "forward": {"rev-vdW-DF2_zero_point_change_to_the_top_eV": -0.17, "rev-vdW-DF2_prefactor_over_the_top_at_300_°C_per_s": "2.1e+12", "log10_rate_constant_per_s": {"rev-vdW-DF2": [-0.8, 1.5, 3.2], "r²SCAN+rVV10": [-1.1, 1.3, 3.0], "optB88-vdW": [-2.5, 0.1, 2.0], "RPBE": [-5.2, -2.1, 0.1], "range": [4.4, 3.6, 3.1], "range_without_RPBE": [1.7, 1.4, 1.2]}}, "backward": {"rev-vdW-DF2_zero_point_change_to_the_top_eV": -0.12, "rev-vdW-DF2_prefactor_over_the_top_at_300_°C_per_s": "2.2e+12", "log10_rate_constant_per_s": {"rev-vdW-DF2": [1.3, 3.2, 4.6], "r²SCAN+rVV10": [0.6, 2.7, 4.1], "optB88-vdW": [0.1, 2.2, 3.7], "RPBE": [-1.0, 1.4, 3.0], "range": [2.3, 1.8, 1.6], "range_without_RPBE": [1.2, 1.0, 0.9]}}}, "in_rev-vdW-DF2": {"apart": {"CH3C(C)C(C)CH2*": "C to 3 Ru; C to 1 Ru (×3); C to 4 Ru", "O*": "O to 2 Ru", "CH2C(C)C(C)CH2*": "C to 3 Ru (×2); C to 1 Ru (×3); C to 2 Ru", "OH*": "O to 2 Ru"}, "along_the_path": {"before": {"eV_against_the_top_on_the_structures_mesh": -1.05, "parting_C8–H9_Å": 1.1, "forming_H9–O12_Å": 3.91, "bonded": "C to 4 Ru (×2); C to 1 Ru (×3); O to 2 Ru"}, "top": {"eV_against_the_top_on_the_structures_mesh": 0.0, "parting_C8–H9_Å": 1.48, "forming_H9–O12_Å": 1.35, "bonded": "C to 4 Ru (×2); C to 1 Ru (×4); O to 2 Ru"}, "after": {"eV_against_the_top_on_the_structures_mesh": -0.86, "parting_C8–H9_Å": 2.77, "forming_H9–O12_Å": 0.97, "bonded": "C to 4 Ru (×2); C to 1 Ru (×4); O to 2 Ru"}}, "at_the_top": {"bonds_to_the_slab_Å": {"C1–Ru(s)": [2.13, 2.13, 2.16, 2.2], "C2–Ru(s)": [2.37], "C3–Ru(s)": [2.23], "C6–Ru(s)": [2.3], "C7–Ru(s)": [2.13, 2.15, 2.16, 2.19], "C8–Ru(s)": [2.3], "O12–Ru(s)": [1.98, 1.99]}, "own_bonds_Å": {"C1–C2": 1.48, "C2–C3": 1.42, "C2–C6": 1.5, "C6–C7": 1.48, "C6–C8": 1.45}, "bader_charge_e": -1.99, "bader_charges_e": {"C1": -0.55, "C2": -0.07, "C3": -0.14, "C6": -0.08, "C7": -0.54, "C8": -0.22, "O12": -0.92}, "work_function_eV": {"clean": 4.87, "with_it": 4.69}, "d_band_centre_of_the_bonded_atoms_when_clean_eV": -1.44, "largest_move_of_a_slab_atom_Å": 0.16, "wavenumbers_cm-1": "1512i 174 222 251 285 314 324 335 340 356 385 466 513 521 533 565 587 641 707 746 814 866 925 945 1065 1114 1183 1234 1280 1301 1398 1429 2959 3018 3065 3097", "structure_Å": "C1 0.00 0.00 0.10; C2 -1.06 -0.70 0.85; C3 -2.16 -0.02 1.46; H4 -2.79 -0.56 2.17; H5 -2.02 1.04 1.68; C6 -0.91 -2.20 0.84; C7 0.27 -2.68 0.10; C8 -1.82 -3.05 1.59; H9 -3.26 -3.17 1.29; H10 -1.44 -4.05 1.81; H11 -2.24 -2.56 2.48; O12 -4.60 -3.25 1.44; Ru(s) -0.71 1.30 -1.47; Ru(s) -0.39 -1.40 -1.56; Ru(s) 1.52 1.49 -0.12; Ru(s) 1.77 -1.17 -0.13; Ru(s) -2.84 -0.27 -0.65; Ru(s) -2.51 -3.02 -0.60; Ru(s) -0.13 -4.11 -1.46; Ru(s) 2.09 -3.82 -0.12; Ru(s) -4.83 -1.83 0.07; Ru(s) -4.49 -4.65 0.04"}}, "run_times": ["a search for a fragment's poses with the learned potential PET-MAD (91 atoms): 677 s on 16 vCPUs (AMD EPYC).", "a search for a step's saddles with the learned potential PET-MAD (92 atoms): 1,138 s on 16 vCPUs (AMD EPYC).", "rev-vdW-DF2 search for a saddle and its ends in our DFT code, with the learned potential PET-MAD choosing the steps (92 atoms): 2,158 s on 16 vCPUs (Intel Xeon).", "rev-vdW-DF2 relaxation of a slab in our DFT code (80 atoms): 45 s on 16 vCPUs (AMD EPYC).", "rev-vdW-DF2 single point on a slab in our DFT code, with a search for lower electronic states, 3 runs (80 to 92 atoms): 31 to 453 s each on 16 vCPUs (AMD EPYC).", "r²SCAN+rVV10 single point on a slab in our DFT code, with a search for lower electronic states, 2 runs (80 to 92 atoms): 170 to 743 s each on 16 vCPUs (AMD EPYC, Intel Xeon).", "optB88-vdW single point on a slab in our DFT code, with a search for lower electronic states, 2 runs (80 to 92 atoms): 45 to 88 s each on 16 vCPUs (AMD EPYC).", "RPBE single point on a slab in our DFT code, with a search for lower electronic states, 2 runs (80 to 92 atoms): 39 to 177 s each on 16 vCPUs (AMD EPYC, Intel Xeon).", "searches for saddles and their ends with a learned potential, and not DFT (92 atoms): 24 s on one shared H100.", "rev-vdW-DF2 force constants of an adsorbate by finite differences in our DFT code, 2 runs (92 atoms): 1,338 to 2,238 s each on 16 vCPUs (Intel Xeon)."]}